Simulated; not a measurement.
{"formula": "CaTiSiO5", "space_group": "C2/c", "property": "phonon spectrum", "method": {"name": "harmonic phonons by finite displacements in r²SCAN", "program": "The DFT code for the forces and phonopy 4.13 for the interpolation, with our own scripts for the force constants and sums", "known_error": "In our tests of r²SCAN on insulators without moments, the highest optical frequency at Γ, without any longitudinal shift, was typically 1.3% from the measured one (91 crystals) and the entropy at 298 K 1.2% (62), with nine in ten within about 6 and 4%, but one soft polar mode was 30% too low."}, "notes": ["The force constants are from frozen waves at 6 distinct wavevectors, on a superlattice that is at least 10 Å across.", "The LO–TO splitting is from Born charges and ε∞ found by perturbation theory with r²SCAN.", "The optical frequencies at Γ are without the shift of the longitudinal modes.", "The sums over the modes are given whether or not the crystal survives to each temperature, and leave out anharmonicity and thermal expansion.", "An instability between the calculated wavevectors could be missed, as could a weak one to a uniform strain.", "The Debye temperature is that of a Debye spectrum with the same mean frequency, and can lie far from the usual one, which rests on the sound waves.", "The dispersion's lines are in the reciprocal axes of the conventional cell, and run from Γ up to the wave that doubles the primitive cell. A point with * is interpolated, which is least sure for the lowest branches, and can make a real mode imaginary. At ζ = 0 the longitudinal modes have their shift for that direction.", "Wavevectors q are in the reciprocal axes of the conventional cell. After ≡ comes the shortest equivalent one.", "The remaining notes are on the crystal's structure and ground state.", "A measured crystal that otherwise matches it is reported with a distortion to a lower symmetry, which the calculated one lacks.", "In a wide-gap oxide of Ti, V, Nb, Ta, Mo or W, the gap in r²SCAN is typically 0 to 15% below the measured edge of absorption, by our tests."], "structure": {"cell": {"a": 6.574, "b": 8.698, "c": 7.038, "beta": 113.81}, "sites": [["Ca", "4e", 0, 0.3296, 0.25], ["Ti", "4a", 0, 0, 0], ["Si", "4e", 0, 0.681, 0.25], ["O", "4e", 0, 0.0702, 0.25], ["O", "8f", 0.1013, 0.2125, 0.6169], ["O", "8f", 0.1853, 0.4352, 0.9102]], "relaxed_in": "r²SCAN", "starting_structure": "a measured one from the Crystallography Open Database"}, "values": {"has_imaginary_modes": false, "highest_frequency_cm-1": 1022, "optical_frequencies_at_gamma_cm-1": [81, 83, 94, 145, 167, 177, 182, 199, 220, 226, 249, 263, 291, 296, 303, 306, 307, 318, 327, 330, 336, 356, 357, 378, 402, 425, 459, 462, 489, 490, 536, 539, 553, 559, 570, 597, 758, 845, 861, 866, 878, 882, 896, 916, 990], "highest_longitudinal_frequency_at_gamma_cm-1": 1009, "frequencies_at_zone_boundary_cm-1": {"q = (1/2, 1/2, 0)": [46, 90, 106, 109, 141, 149, 172, 177, 195, 197, 214, 222, 231, 234, 258, 258, 281, 283, 285, 295, 305, 318, 323, 358, 372, 372, 390, 424, 449, 451, 469, 489, 517, 527, 540, 558, 562, 566, 633, 771, 851, 865, 884, 889, 889, 904, 955, 1017], "q = (1, 0, 0) ≡ (0, 1, 0)": [46, 84, 96, 114, 155, 167, 177, 186, 189, 224, 228, 244, 247, 252, 258, 260, 270, 275, 281, 300, 322, 322, 329, 341, 362, 375, 377, 408, 440, 447, 459, 485, 513, 549, 555, 559, 567, 569, 612, 750, 864, 873, 876, 878, 886, 920, 964, 1014], "q = (1/2, 1/2, 1/2)": [77, 89, 124, 143, 145, 155, 174, 196, 199, 203, 222, 233, 239, 252, 264, 270, 285, 295, 297, 325, 326, 336, 338, 354, 361, 383, 399, 416, 432, 462, 472, 485, 496, 538, 541, 555, 586, 591, 690, 735, 859, 864, 876, 877, 899, 903, 957, 1022], "q = (0, 0, 1/2)": [79, 79, 98, 98, 143, 143, 165, 165, 206, 206, 229, 229, 261, 261, 267, 267, 273, 273, 328, 328, 334, 334, 349, 349, 369, 369, 401, 401, 438, 438, 496, 496, 527, 527, 548, 548, 570, 570, 735, 735, 855, 855, 873, 873, 906, 906, 999, 999], "q = (1, 0, 1/2) ≡ (0, 1, 1/2)": [93, 93, 143, 143, 154, 154, 196, 196, 218, 218, 224, 224, 254, 254, 278, 278, 296, 296, 301, 301, 315, 315, 344, 344, 363, 363, 398, 398, 448, 448, 499, 499, 525, 525, 546, 546, 578, 578, 691, 691, 865, 865, 879, 879, 900, 900, 994, 994]}, "dispersion_cm-1": {"(ζ, 0, 0)": {"ζ = 0": [0, 0, 0, 81, 85, 96, 145, 167, 177, 183, 199, 226, 241, 252, 263, 291, 296, 303, 306, 318, 326, 330, 336, 356, 357, 378, 402, 425, 458, 459, 481, 489, 496, 536, 539, 559, 570, 572, 597, 758, 861, 866, 877, 878, 896, 916, 990, 998], "ζ = 1/2*": [38, 97, 102, 110, 133, 141, 182, 192, 200, 202, 205, 216, 233, 246, 248, 261, 262, 284, 300, 306, 317, 338, 338, 352, 358, 376, 381, 404, 436, 454, 469, 495, 500, 527, 530, 555, 569, 595, 614, 774, 851, 867, 883, 888, 898, 899, 980, 995], "ζ = 1": [46, 84, 96, 114, 155, 167, 177, 186, 189, 224, 228, 244, 247, 252, 258, 260, 270, 275, 281, 300, 322, 322, 329, 341, 362, 375, 377, 408, 440, 447, 459, 485, 513, 549, 555, 559, 567, 569, 612, 750, 864, 873, 876, 878, 886, 920, 964, 1014]}, "(0, ζ, 0)": {"ζ = 0": [0, 0, 0, 81, 83, 94, 145, 167, 177, 182, 199, 220, 226, 249, 264, 291, 295, 303, 307, 316, 318, 327, 336, 354, 356, 378, 389, 425, 457, 462, 489, 490, 518, 536, 539, 553, 559, 570, 623, 758, 845, 866, 878, 882, 882, 916, 990, 1009], "ζ = 1/2*": [46, 69, 79, 102, 119, 151, 173, 187, 191, 203, 204, 219, 231, 237, 244, 257, 283, 291, 291, 300, 324, 327, 344, 353, 364, 368, 387, 429, 448, 450, 480, 486, 520, 537, 537, 554, 567, 573, 621, 752, 854, 872, 874, 876, 884, 922, 977, 1013], "ζ = 1": [46, 84, 96, 114, 155, 167, 177, 186, 189, 224, 228, 244, 247, 252, 258, 260, 270, 275, 281, 300, 322, 322, 329, 341, 362, 375, 377, 408, 440, 447, 459, 485, 513, 549, 555, 559, 567, 569, 612, 750, 864, 873, 876, 878, 886, 920, 964, 1014]}, "(0, 0, ζ)": {"ζ = 0": [0, 0, 0, 81, 93, 145, 160, 167, 177, 199, 219, 226, 237, 263, 268, 291, 302, 303, 306, 318, 325, 330, 336, 356, 357, 378, 381, 402, 425, 459, 489, 490, 536, 539, 552, 559, 570, 597, 709, 758, 848, 861, 866, 878, 896, 916, 990, 1000], "ζ = 1/4*": [49, 64, 86, 90, 111, 148, 150, 173, 197, 203, 217, 229, 245, 259, 265, 284, 286, 300, 303, 323, 328, 339, 340, 349, 367, 370, 398, 406, 418, 455, 477, 512, 524, 545, 547, 557, 571, 575, 716, 753, 851, 858, 869, 877, 900, 912, 993, 1001], "ζ = 1/2": [79, 79, 98, 98, 143, 143, 165, 165, 206, 206, 229, 229, 261, 261, 267, 267, 273, 273, 328, 328, 334, 334, 349, 349, 369, 369, 401, 401, 438, 438, 496, 496, 527, 527, 548, 548, 570, 570, 735, 735, 855, 855, 873, 873, 906, 906, 999, 999]}}, "density_of_states": {"bin_width_cm-1": 100, "percent_of_modes": [5, 13, 21, 18, 10, 13, 2, 2, 10, 5, 2]}, "mean_frequency_cm-1": 433, "mean_frequency_by_element_cm-1": {"Ca": 199, "Ti": 310, "Si": 580, "O": 476}, "debye_temperature_of_the_mean_frequency_K": 831, "widest_gap_cm-1": 64, "branch_groups": [{"branches": 40, "range_cm-1": [0, 781], "kinetic_energy_percent": {"O": 61, "Ca": 15, "Ti": 15}}, {"branches": 6, "range_cm-1": [845, 923], "kinetic_energy_percent": {"O": 71, "Si": 28}}, {"branches": 2, "range_cm-1": [955, 1022], "kinetic_energy_percent": {"O": 68, "Si": 30}}], "zero_point_energy_meV_per_atom": 80.6, "vibrational_free_energy_meV_per_atom": {"50 K": 80, "100 K": 79, "200 K": 72, "298 K": 59, "600 K": -16, "1000 K": -168}, "vibrational_entropy_J_per_K_mol_atoms": {"50 K": 0.8, "100 K": 3.4, "200 K": 10.1, "298 K": 16.3, "600 K": 30.4, "1000 K": 42.2}, "isochoric_heat_capacity_J_per_K_mol_atoms": {"50 K": 1.9, "100 K": 6.3, "200 K": 13.3, "298 K": 17.4, "600 K": 22.3, "1000 K": 23.9}, "isochoric_specific_heat_at_298_K_J_per_g_K": 0.71, "mean_on_site_force_constant_N_per_m": {"Ca": 122, "Ti": 352, "Si": 697, "O": 273}, "rms_displacement_along_one_axis_at_298_K_Å": {"Ca": 0.106, "Ti": 0.072, "Si": 0.06, "O": 0.08}, "rms_displacement_along_one_axis_at_0_K_Å": {"Ca": 0.053, "Ti": 0.04, "Si": 0.04, "O": 0.055}, "rms_displacement_by_axis_at_298_K_Å": {"Ca": {"a": 0.104, "b": 0.068, "c": 0.15}, "Ti": {"a": 0.067, "b": 0.071, "c": 0.077}, "Si": {"a": 0.058, "b": 0.057, "c": 0.065}, "O": {"a": 0.081, "b": 0.075, "c": 0.084}}}, "measured": ["The measured heat capacity is 17.36 J/(K·mol of atoms), at 298 K, for the crystal whose published structure has space group P2_1/c (assessed by Robie and Hemingway, U.S. Geological Survey Bulletin 2131, 1995).", "The measured standard entropy is 16.15 J/(K·mol of atoms), at 298 K, for the crystal whose published structure has space group P2_1/c (assessed by Robie and Hemingway, U.S. Geological Survey Bulletin 2131, 1995).", "A measured heat capacity is at constant pressure, and so tends to lie above one at constant volume. It also includes any share of the spins and of the conduction electrons.", "A measured entropy includes any share of the spins and of the conduction electrons, and what expansion adds, which a value at a fixed volume leaves out.", "Measured on CaTiSiO5 (titanite, P21/c): heat capacity 138.91 J/(mol K) (298 K).", "Measured on CaTiSiO5 (P21/c): heat capacity 17.375 J/(K·mol of atoms) (298.15 K).", "Measured on CaTiSiO5 (titanite, P21/c): standard entropy 129.29 J/(mol K) (298.15 K).", "Measured on CaTiSiO5 (sphene): standard entropy 129.2 J/(mol K) (298 K)."], "ground_state": {"method": "r²SCAN", "program": "dft", "energy_above_hull_meV_per_atom": 0, "magnetic_order": "none"}, "notes_on_the_results": {"notes": ["The zone's boundary is listed only where a wave doubles the cell. The softest mode there has 54% of its kinetic energy on Ti and 39% on Ca, and moves the atoms mostly along c.", "The remaining notes are on the crystal's structure and ground state.", "The crystal's relaxation began in space group P2_1/c with 32 atoms in the primitive cell, and ended within 0.03 Å of the higher symmetry of space group C2/c."]}, "run_times": {"this_property": ["r²SCAN single point (16 atoms, 128 k-points): 21 s on 4 vCPUs (AMD EPYC).", "r²SCAN single point, 121 runs: from 9 s (16 atoms, 128 k-points) to 37 s (32 atoms, 64 k-points) on 16 vCPUs (AMD EPYC), summing to 40 min.", "r²SCAN DFPT permittivity and Born charges with their ground state (16 atoms, 48 k-points, further k-points of its own for the field's response): 19 s on 16 vCPUs (AMD EPYC).", "phonopy, phonon spectrum and thermal properties from given force constants (16 atoms): 6 s on 4 vCPUs (AMD EPYC).", "phonopy, phonon density of states from given force constants (16 atoms): 4 s on 4 vCPUs (AMD EPYC).", "phonopy, phonon dispersion from given force constants (16 atoms): 2 s on 4 vCPUs (AMD EPYC).", "Together these used 11 vCPU-hours."]}}